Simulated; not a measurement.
{"formula": "ScPtSi3", "space_group": "Cmmm", "property": "electric field gradients and quadrupole couplings", "method": {"name": "r²SCAN", "program": "dft", "known_error": "These runs use's own PAW data, which differ from the ground state's."}, "notes": ["The gradients are for atoms at rest. Vzz is the tensor's principal value of largest size. A coupling is the size of eQVzz/h, for the isotope's tabulated quadrupole moment Q (Stone, IAEA, INDC(NDS)-0833, 2021). A site's number counts its element's sites in the structure's order.", "Spin–orbit coupling is left out, which can move the gradients at and beside Pt. In our tests it moved some heavy elements' by next to nothing, and Bi's in Bi₂Se₃ by over half.", "We haven't compared a gradient at Pt with measurement, so the known error doesn't cover it."], "caution": "Some of these results are doubtful; see the notes after them.", "values": {"sites": {"Sc": {"Vzz_1e21_V_per_m2": 0.81, "asymmetry": 0.39, "isotope": "45Sc", "quadrupole_coupling_size_MHz": 4.32, "highest_NQR_line_MHz": 0.912}, "Pt": {"Vzz_1e21_V_per_m2": -11.1, "asymmetry": 0.02, "Vzz_axis": "along b (towards a neighbouring Si)"}, "Si1": {"Vzz_1e21_V_per_m2": 4.64, "asymmetry": 0.56}, "Si2": {"Vzz_1e21_V_per_m2": 4.28, "asymmetry": 0.57}, "Si3": {"Vzz_1e21_V_per_m2": -3.2, "asymmetry": 0.37}}}, "structure": {"cell": {"a": 4.004, "b": 21.344, "c": 3.955}, "sites": [["Sc", "4i", 0, 0.1734, 0], ["Pt", "4j", 0, 0.3858, 0.5], ["Si", "4i", 0, 0.4458, 0], ["Si", "4j", 0, 0.0546, 0.5], ["Si", "4j", 0, 0.2775, 0.5]], "relaxed_in": "r²SCAN", "starting_structure": "a guess, made by putting other elements into another crystal's structure, and relaxing or resizing it with learned potentials"}, "ground_state": {"method": "r²SCAN", "program": "dft", "energy_above_hull_meV_per_atom": 91, "magnetic_order": "none"}, "notes_on_the_results": {"notes": ["By Löwdin's projections in the DFT code, Pt's d orbitals hold 8.96 electrons, and dxy + dx²−y² − (dxz + dyz)/2 − dz² is −0.01, with z along the axis of Vzz. These counts move charge from anions to cations, so they compare only between sites with like neighbours, and to about 0.03 electron. A positive imbalance makes Vzz more positive, but uneven p orbitals, which aren't counted, often outweigh it.", "The gradient at Pt is what is left of large parts that cancel.", "At Sc, Si1, Si2 and Si3, a coarser mesh of k-points may change the gradient by up to a quarter, or by 0.04 × 10²¹ V/m² where it is small."]}, "run_times": {"this_property": ["r²SCAN single point with electric field gradients (10 atoms, 2,240 k-points): 2.0 min on 4 vCPUs (Intel Xeon).", "r²SCAN single point with electric field gradients on a coarser k-mesh as a check (10 atoms, 1,024 k-points): 50 s on 4 vCPUs (Intel Xeon).", "r²SCAN single point (10 atoms, 528 k-points): 23 s on 4 vCPUs (AMD EPYC).", "Together these used 13 vCPU-minutes."]}}